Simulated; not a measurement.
{"material": "amorphous Nd₀.₈Ti₀.₂O₁.₆ on Si", "family": "amorphous insulators on silicon, germanium and other cubic channels", "design": {"channel": "Si", "host": "Nd", "guest": "Ti", "share": 0.2, "nitrogen": 0}, "what": "one cell of amorphous Nd₀.₈Ti₀.₂O₁.₆", "formula": "Nd28Ti7O56", "method": "Quenched from the melt with the learned potential PET-MAD, which also gave the vibrations, and relaxed with its cell in r²SCAN (our DFT code). The gap with vibrations is from one snapshot, so its difference from the gap at rest is noisy. A gap is at Γ. It passes over one filled level for every 20 anions, and up to as many empty ones that are spread over fewer than ten atoms. The optical permittivity is from r²SCAN in VASP.", "check_against_measurements": {"summary": "This method failed its check, against internal photoemission from one group on 12 channels and photoemission from seven groups on silicon. Between channels, a change in the insulator's conduction edge over the channel's valence edge was 0.68 eV off (root mean square), where 0.5 was allowed and predicting no change gives 0.70. A change of insulator was 0.69 eV off for electrons, against 0.64, and 0.87 for holes, against 0.92. Without silica, both were about twice as far off as predicting no change. Against internal photoemission, the conduction edges of insulators other than silica lay 0.5 eV too low on silicon, on average, and 0.5 eV too high on germanium. Barriers for holes were 0.7 eV too high on average, and Al₂O₃'s and HfO₂'s on silicon 0.9 to 2.3 eV too high. Nine of the alloy channels weren't compared, SiGe among them. The channel's gap, which the barrier for electrons subtracts, is unchecked, as are the density, the permittivity and the bonds.", "properties": {}}, "known_limit": "Where our DFT code holds a lanthanide's 4f shell in the core, it uses pslibrary's PAW files with an added f projector. That projector was set by agreement with VASP, so a repeat in VASP isn't wholly independent.", "caveats": ["The learned potential treated Nd as La. DFT has Nd with its 4f shell in the core, so the edges leave out any 4f levels.", "By our own rule, a cell is partly crystallised if its cations' strongest Bragg peak is over half a perfect crystal's. Glassy ones have 0.15 to 0.4 of it, and some lie between.", "The hybrid's gaps of these glasses can miss those of real films by about 2 eV either way. Silica's is 9.9 eV against a measured 8.9 (Afanas'ev and Stesmans, 2000)."], "quench_ps": 13.8, "partly_crystallised": true, "density_g_cm3": 6.25, "optical_permittivity_zz": 4.281, "gap_ev": {"r2scan": 3.607, "hse06": 4.699, "dielectric_dependent_pbe0": 5.304, "dielectric_dependent_pbe0_with_vibrations": 5.183}, "cations": {"Nd": {"anions_around": 6.786, "median_bond_angstrom": 2.426}, "Ti": {"anions_around": 5.143, "median_bond_angstrom": 1.89}}, "largest_force_left_ev_angstrom": 0.016, "structure_from_learned_potential": {"lattice_angstrom": [[11.429, 0.0, 0.0], [0.0, 11.429, 0.0], [0.0, 0.0, 11.429]], "sites_fractional": [["O", 0.8921, 0.6858, 0.8211], ["Nd", 0.4046, 0.6046, 0.1288], ["O", 0.7032, 0.6864, 0.38], ["O", 0.2305, 0.9265, 0.7307], ["Nd", 0.964, 0.9075, 0.3], ["Ti", 0.659, 0.3763, 0.5801], ["O", 0.09, 0.8095, 0.9697], ["O", 0.7323, 0.8952, 0.2452], ["Nd", 0.8566, 0.196, 0.4589], ["O", 0.9441, 0.4791, 0.7717], ["Nd", 0.973, 0.3498, 0.1888], ["Nd", 0.405, 0.879, 0.6266], ["O", 0.1192, 0.9007, 0.4491], ["O", 0.3496, 0.0909, 0.5895], ["Ti", 0.0168, 0.1916, 0.8765], ["Nd", 0.2253, 0.7304, 0.831], ["O", 0.6665, 0.7738, 0.9615], ["Nd", 0.4731, 0.1304, 0.4522], ["O", 0.8236, 0.4883, 0.2212], ["O", 0.6479, 0.2177, 0.5437], ["O", 0.0669, 0.7523, 0.6644], ["O", 0.3645, 0.3836, 0.0951], ["Nd", 0.3584, 0.4712, 0.6895], ["O", 0.806, 0.225, 0.2541], ["O", 0.4608, 0.2824, 0.3162], ["Nd", 0.1346, 0.9891, 0.0566], ["Nd", 0.2067, 0.4127, 0.9573], ["O", 0.1167, 0.0379, 0.256], ["O", 0.7553, 0.4833, 0.903], ["Ti", 0.8954, 0.5649, 0.9301], ["O", 0.8778, 0.9935, 0.4592], ["Nd", 0.0819, 0.6625, 0.1339], ["Nd", 0.8746, 0.8666, 0.917], ["O", 0.9237, 0.9665, 0.0963], ["Nd", 0.8709, 0.5486, 0.4154], ["O", 0.4359, 0.794, 0.828], ["O", 0.6585, 0.3261, 0.7581], ["Nd", 0.7183, 0.6778, 0.1617], ["O", 0.8235, 0.9375, 0.7065], ["O", 0.3354, 0.8366, 0.426], ["O", 0.9907, 0.701, 0.3281], ["O", 0.5236, 0.7644, 0.2136], ["Ti", 0.9608, 0.6331, 0.6762], ["Nd", 0.6454, 0.3678, 0.2414], ["O", 0.1353, 0.4686, 0.213], ["O", 0.8612, 0.2414, 0.8462], ["O", 0.5886, 0.521, 0.1175], ["O", 0.007, 0.4833, 0.0068], ["O", 0.7151, 0.021, 0.9313], ["Nd", 0.7456, 0.8439, 0.5235], ["O", 0.3731, 0.5628, 0.3306], ["Nd", 0.6032, 0.6677, 0.7962], ["Nd", 0.5244, 0.6295, 0.4574], ["O", 0.5989, 0.2384, 0.0831], ["O", 0.4653, 0.5486, 0.8707], ["O", 0.5813, 0.7625, 0.6116], ["O", 0.5166, 0.0336, 0.7721], ["O", 0.1931, 0.5244, 0.7852], ["O", 0.3768, 0.3145, 0.8389], ["Nd", 0.7045, 0.1004, 0.7504], ["Nd", 0.5429, 0.3813, 0.9402], ["O", 0.3527, 0.0497, 0.3], ["O", 0.3336, 0.6675, 0.6085], ["Nd", 0.2795, 0.3903, 0.3305], ["Nd", 0.0405, 0.9723, 0.6365], ["Nd", 0.0718, 0.3588, 0.6125], ["Nd", 0.1783, 0.7003, 0.4793], ["O", 0.5511, 0.0122, 0.1588], ["Nd", 0.4084, 0.1716, 0.1384], ["O", 0.6702, 0.4413, 0.4339], ["O", 0.9886, 0.1695, 0.611], ["O", 0.1358, 0.2598, 0.7989], ["Nd", 0.7497, 0.0801, 0.1208], ["O", 0.8186, 0.3834, 0.6114], ["O", 0.0343, 0.5522, 0.5518], ["Ti", 0.2411, 0.9342, 0.331], ["O", 0.887, 0.6792, 0.0456], ["O", 0.2551, 0.3812, 0.5308], ["O", 0.5735, 0.9453, 0.4296], ["O", 0.9819, 0.3469, 0.4019], ["O", 0.834, 0.6662, 0.5923], ["Nd", 0.3153, 0.1237, 0.7846], ["O", 0.2027, 0.8293, 0.2134], ["Nd", 0.5205, 0.9268, 0.9509], ["O", 0.2428, 0.6134, 0.0148], ["O", 0.0627, 0.2194, 0.0253], ["Ti", 0.5764, 0.9021, 0.2725], ["O", 0.5572, 0.4976, 0.6235], ["O", 0.0264, 0.0376, 0.8589], ["Ti", 0.8118, 0.3789, 0.7826], ["O", 0.334, 0.051, 0.9861]]}, "structure_after_r2scan": {"lattice_angstrom": [[11.003, 0.214, 0.027], [0.214, 11.376, 0.012], [0.027, 0.012, 11.191]], "sites_fractional": [["O", 0.9473, 0.6849, 0.8305], ["Nd", 0.3805, 0.6109, 0.1589], ["O", 0.7061, 0.6909, 0.3837], ["O", 0.2203, 0.9369, 0.7549], ["Nd", 0.9802, 0.9095, 0.2946], ["Ti", 0.6508, 0.3826, 0.5731], ["O", 0.0955, 0.8114, 0.9809], ["O", 0.7284, 0.8971, 0.2432], ["Nd", 0.8558, 0.1936, 0.4563], ["O", 0.9401, 0.4705, 0.767], ["Nd", 0.9703, 0.3497, 0.1883], ["Nd", 0.3968, 0.8814, 0.6326], ["O", 0.146, 0.8999, 0.4443], ["O", 0.3245, 0.076, 0.579], ["Ti", 0.0043, 0.1977, 0.8732], ["Nd", 0.228, 0.7244, 0.8344], ["O", 0.6722, 0.7782, 0.9492], ["Nd", 0.4724, 0.1296, 0.4633], ["O", 0.8191, 0.49, 0.2234], ["O", 0.6504, 0.2208, 0.5332], ["O", 0.0784, 0.7573, 0.6452], ["O", 0.3591, 0.375, 0.0943], ["Nd", 0.3522, 0.4753, 0.6862], ["O", 0.8055, 0.2283, 0.2524], ["O", 0.4486, 0.2733, 0.3194], ["Nd", 0.1388, 0.9951, 0.0262], ["Nd", 0.2059, 0.4146, 0.9532], ["O", 0.1613, 0.0071, 0.2296], ["O", 0.7381, 0.5034, 0.8885], ["Ti", 0.8942, 0.5684, 0.9265], ["O", 0.8952, 0.9962, 0.4563], ["Nd", 0.0701, 0.6569, 0.1357], ["Nd", 0.8739, 0.8645, 0.9196], ["O", 0.9304, 0.9698, 0.0999], ["Nd", 0.866, 0.5529, 0.4193], ["O", 0.4275, 0.8012, 0.8326], ["O", 0.6456, 0.3275, 0.7498], ["Nd", 0.7074, 0.6815, 0.1667], ["O", 0.8351, 0.9306, 0.7034], ["O", 0.3751, 0.8153, 0.4287], ["O", 0.9803, 0.7091, 0.3299], ["O", 0.5119, 0.7703, 0.2153], ["Ti", 0.9876, 0.6298, 0.6723], ["Nd", 0.6365, 0.3697, 0.2406], ["O", 0.1284, 0.4736, 0.2222], ["O", 0.8423, 0.2572, 0.8686], ["O", 0.5731, 0.5283, 0.1242], ["O", 0.0009, 0.4787, 0.0098], ["O", 0.7224, 0.0255, 0.927], ["Nd", 0.7531, 0.8446, 0.5221], ["O", 0.3517, 0.5557, 0.3617], ["Nd", 0.5881, 0.6686, 0.7956], ["Nd", 0.5178, 0.6456, 0.4646], ["O", 0.5959, 0.2418, 0.0823], ["O", 0.4406, 0.5542, 0.8645], ["O", 0.585, 0.7724, 0.6164], ["O", 0.5231, 0.0406, 0.7508], ["O", 0.1724, 0.5306, 0.7741], ["O", 0.3736, 0.3215, 0.8342], ["Nd", 0.7237, 0.1056, 0.746], ["Nd", 0.5316, 0.3913, 0.9449], ["O", 0.3981, 0.0165, 0.2992], ["O", 0.3328, 0.6734, 0.6183], ["Nd", 0.2645, 0.3816, 0.3485], ["Nd", 0.0426, 0.9719, 0.6413], ["Nd", 0.0662, 0.3505, 0.6141], ["Nd", 0.188, 0.6927, 0.4621], ["O", 0.5546, 0.0091, 0.1354], ["Nd", 0.4105, 0.1677, 0.1393], ["O", 0.6559, 0.4527, 0.4262], ["O", 0.9511, 0.1745, 0.6437], ["O", 0.134, 0.2583, 0.7969], ["Nd", 0.749, 0.0786, 0.1216], ["O", 0.8141, 0.3935, 0.5988], ["O", 0.0517, 0.5438, 0.5378], ["Ti", 0.268, 0.908, 0.3259], ["O", 0.878, 0.6814, 0.0463], ["O", 0.2649, 0.3489, 0.5491], ["O", 0.5914, 0.9609, 0.4349], ["O", 0.008, 0.3208, 0.402], ["O", 0.8449, 0.6643, 0.6015], ["Nd", 0.3207, 0.1347, 0.7751], ["O", 0.2251, 0.77, 0.244], ["Nd", 0.5283, 0.9386, 0.9367], ["O", 0.2375, 0.6079, 0.017], ["O", 0.0576, 0.2207, 0.0257], ["Ti", 0.5601, 0.9129, 0.2738], ["O", 0.5536, 0.5112, 0.6262], ["O", 0.0048, 0.042, 0.8591], ["Ti", 0.7984, 0.3874, 0.78], ["O", 0.3386, 0.0631, 0.9753]]}, "run_times": ["r²SCAN and HSE06 on the channel's crystal in our DFT code (8 atoms): 26 s on 16 vCPUs (Intel Xeon).", "melt, quench and vibrations of the glass with PET-MAD, 6 runs (91 atoms): 1,977 to 2,054 s each on 4 vCPUs (AMD EPYC).", "r²SCAN relaxation of the glass in our DFT code, 6 runs (91 atoms): 174 to 1,170 s each on 16 vCPUs (AMD EPYC, Intel Xeon).", "levels of the glass in our DFT code, once with HSE06 and twice with dielectric-dependent PBE0, 6 runs (91 atoms): 289 to 610 s each on 16 vCPUs (AMD EPYC, Intel Xeon).", "melt and quench of the insulator on the channel with PET-MAD, 10 runs (208 atoms): 510 to 1,373 s each on 16 vCPUs (AMD EPYC, Intel Xeon).", "r²SCAN relaxation of the stack in our DFT code, 10 runs (208 atoms): 212 to 313 s each on 16 vCPUs (AMD EPYC, Intel Xeon)."]}